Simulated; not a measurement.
{"formula": "TlNpSbO6", "space_group": "Imma", "property": "electric field gradients and quadrupole couplings", "method": {"name": "r²SCAN+U (U = 1 eV on Np)", "program": "dft", "known_error": "In our tests on 74 crystals, none a known magnet or with a U, 83 quadrupole couplings lay typically 10% from the measured ones, but small ones can be far off, and in four salts with nearly degenerate d orbitals Fe's Mössbauer splittings were mostly 1.6 to 3 times too large."}, "notes": ["The gradients are for atoms at rest. Vzz is the tensor's principal value of largest size. A coupling is the size of eQVzz/h, for the isotope's tabulated quadrupole moment Q (Stone, IAEA, INDC(NDS)-0833, 2021). A site's number counts its element's sites in the structure's order.", "Spin–orbit coupling is left out, which can move the gradients at and beside Tl, Np and Sb. In our tests it moved some heavy elements' by next to nothing, and Bi's in Bi₂Se₃ by over half.", "We haven't compared a gradient at Tl with measurement, so the known error doesn't cover it.", "The gradients are those of the magnetic state, whose order, uneven filling of the orbitals or slight distortion can give a site a gradient or an asymmetry that the structure's symmetry forbids. Where it makes a site's atoms differ, the largest is given. An NQR line leaves out the hyperfine field of that order, which would split it.", "The remaining notes are on the crystal's structure and ground state.", "The ground state's moments on neptunium are the spins alone, without the orbital moments that spin–orbit coupling brings. The real moments on neptunium, and their order, may be quite different, or they may vanish.", "With spin–orbit coupling a gap in r²SCAN+U is usually too narrow, so it needn't be nearer the real one than the gap without.", "r²SCAN+U can choose the wrong magnetic order, or give one to a crystal that really has none."], "caution": "Some of these results are doubtful; see the notes after them.", "values": {"sites": {"Tl": {"Vzz_1e21_V_per_m2": -14.3, "asymmetry": 0.17}, "Np": {"Vzz_1e21_V_per_m2": null}, "Sb": {"Vzz_1e21_V_per_m2": -2.87, "asymmetry": 0.49, "Vzz_axis": "towards a neighbouring O", "isotope": "121Sb", "quadrupole_coupling_size_MHz": 37.7, "highest_NQR_line_MHz": 10.8}, "O1": {"Vzz_1e21_V_per_m2": 10.7, "asymmetry": 0.86, "isotope": "17O", "quadrupole_coupling_size_MHz": 6.65, "highest_NQR_line_MHz": 1.8}, "O2": {"Vzz_1e21_V_per_m2": 3.85, "asymmetry": 0.01, "isotope": "17O", "quadrupole_coupling_size_MHz": 2.39, "highest_NQR_line_MHz": 0.716}, "O3": {"Vzz_1e21_V_per_m2": 8.33, "asymmetry": 0.25, "isotope": "17O", "quadrupole_coupling_size_MHz": 5.16, "highest_NQR_line_MHz": 1.53}}}, "structure": {"cell": {"a": 7.317, "b": 7.823, "c": 10.697}, "sites": [["Tl", "4e", 0, 0.25, 0.5657], ["Np", "4a", 0, 0, 0], ["Sb", "4c", 0.25, 0.25, 0.25], ["O", "4e", 0, 0.25, 0.3172], ["O", "4e", 0, 0.25, 0.9338], ["O", "16j", 0.1984, 0.07, 0.1242]], "relaxed_in": "r²SCAN+U (U = 1 eV on Np)", "starting_structure": "a calculated one from the Alexandria database"}, "ground_state": {"method": "r²SCAN+U", "program": "dft", "energy_above_hull_meV_per_atom": 43, "magnetic_order": "antiferromagnetic"}, "notes_on_the_results": {"notes": ["In 10²¹ V/m², Vzz comes out as −20.6 (asymmetry 0.11) at Np. That isn't given as a value, since the f shell may be partly filled, and this calculation can't be relied on for which of its orbitals are filled.", "By Löwdin's projections, Sb's p orbital along the axis of Vzz holds 0.57 electrons, and the two across it 0.58 each on average. These counts move charge from anions to cations, so they compare only between sites with like neighbours, and to about 0.03 electron. In our tests an imbalance of under 0.2 electron followed the gradient poorly.", "Where the asymmetry is near 1, Vzz's sign and axis say little.", "The remaining notes are on the crystal's structure and ground state.", "The electrons with a U may settle in several states, and this is the lowest that a search found in this cell."]}, "run_times": {"this_property": ["r²SCAN+U single point with electric field gradients (18 atoms, 5×5×5 k-mesh, spin-polarised): 47 s on 16 vCPUs (Intel Xeon).", "r²SCAN+U single point (18 atoms, 5×5×5 k-mesh, spin-polarised): 79 s on 16 vCPUs (Intel Xeon).", "Together these used 34 vCPU-minutes."]}}